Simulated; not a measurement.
{"material": "amorphous Al₀.₆Hf₀.₄O₁.₇ on 4H-SiC", "family": "amorphous insulators on GaN and silicon carbide", "design": {"channel": "4H-SiC", "host": "Al", "guest": "Hf", "share": 0.4, "nitrogen": 0}, "what": "one periodic stack of amorphous Al₀.₆Hf₀.₄O₁.₇ and 4H-SiC(0001), with two interfaces", "formula": "Al24Hf16C120H24O80Si120", "method": "Quenched from the melt with the learned potential PET-MAD, and partly relaxed in r²SCAN with the channel's inner planes held. The barriers use this stack's line-up, HSE06 edges for the channel, and dielectric-dependent PBE0 edges for the vibrating glass. The channel is two mirrored halves, whose backs are capped with hydrogen and face each other across a gap.", "check_against_measurements": {"summary": "Barriers for holes were compared with 18 photoemission values from three groups, mostly of simple oxides on GaN. A change of insulator within one group's values was 0.63 eV off, against 1.03 eV for predicting no change, but among the metal oxides alone it was hardly better than predicting no change. Barriers for electrons failed the same check (1.6 eV off, no better than no change), and oxynitrides, the interface's own dipole and the other properties are unchecked.", "properties": {"barrier for holes": {"bar": "missed, with an error in a change of 0.63 eV, where 0.5 was allowed and predicting no change gives 1.03", "least_change_taken_as_resolved": "0.65 eV"}}, "failed": {"barrier for electrons": "an error in a change of 1.63 eV, against a bar of 0.50 and 1.60 for predicting no change"}}, "known_limit": "Against 12 measured cases on GaN and SiC, ten of this method's conduction edges were within about 0.8 eV, as often high as low. MgO's was about 3 eV too low, and that of an oxide of Al and Ti 1.5 eV too high. So a change in the barrier for electrons between insulators was no better than predicting none.", "caveats": ["By our own rule, a cell is partly crystallised if its cations' strongest Bragg peak is over half a perfect crystal's. Glassy ones have 0.15 to 0.4 of it, and some lie between.", "The hybrid's gaps of these glasses can miss those of real films by about 2 eV either way. Silica's is 9.9 eV against a measured 8.9 (Afanas'ev and Stesmans, 2000), and MgO's barriers on GaN are 2.3 eV for holes and 0.1 for electrons, against a measured 1.2 and 2.8 (Supardan and colleagues, 2019)."], "against_photoemission": "This very pair wasn't compared. In the check's Al₂Hf₂O₇ on 4H-SiC, the insulator's conduction edge over the channel's valence edge is 0.24 eV below one group's measured value, and the barrier for holes is 1.01 eV above one group's measured value. This design may miss by another amount.", "quench_ps": 13.8, "partly_crystallised": false, "strongest_bragg_peak_of_the_cations": 0.243, "barriers_ev": {"electrons": 0.957, "holes": 2.72}, "r2scan_gap_at_one_k_point_ev": 2.659, "largest_force_left_ev_angstrom": 0.05, "structure_from_learned_potential": {"lattice_angstrom": [[9.228, 5.328, 0.0], [-9.228, 5.328, 0.0], [0.0, 0.0, 44.925]], "sites_fractional": [["Si", 0.0031, 0.5023, 0.6098], ["Si", 0.1647, 0.8354, 0.6115], ["Si", 0.9957, 0.0016, 0.6089], ["Si", 0.1665, 0.3385, 0.6107], ["Si", 0.3394, 0.6707, 0.6079], ["Si", 0.3295, 0.1648, 0.6091], ["Si", 0.4998, 0.4987, 0.6102], ["Si", 0.6671, 0.8328, 0.6091], ["Si", 0.5049, 0.0035, 0.6115], ["Si", 0.6621, 0.33, 0.6118], ["Si", 0.8381, 0.6654, 0.6125], ["Si", 0.8323, 0.1705, 0.6093], ["C", 0.1694, 0.6712, 0.5964], ["C", 0.3331, 0.9988, 0.5973], ["C", 0.1648, 0.1691, 0.5963], ["C", 0.3355, 0.501, 0.5954], ["C", 0.5035, 0.8371, 0.5956], ["C", 0.4982, 0.3323, 0.5967], ["C", 0.6694, 0.6652, 0.5971], ["C", 0.8305, 0.0013, 0.5957], ["C", 0.6657, 0.1693, 0.5956], ["C", 0.832, 0.4973, 0.5975], ["C", 0.9996, 0.8343, 0.5964], ["C", 0.0007, 0.3358, 0.5958], ["Si", 0.167, 0.6679, 0.5541], ["Si", 0.333, 0.9992, 0.5545], ["Si", 0.1663, 0.1674, 0.554], ["Si", 0.3337, 0.4998, 0.5537], ["Si", 0.5008, 0.8345, 0.5538], ["Si", 0.4999, 0.3332, 0.5542], ["Si", 0.6674, 0.6662, 0.5544], ["Si", 0.8325, 0.0001, 0.5537], ["Si", 0.6664, 0.1675, 0.5541], ["Si", 0.8326, 0.4989, 0.5547], ["Si", 0.9998, 0.833, 0.5543], ["Si", 0.0001, 0.334, 0.554], ["C", 0.1667, 0.5, 0.5401], ["C", 0.3333, 0.8333, 0.5401], ["C", 0.1667, 1.0, 0.5401], ["C", 0.3333, 0.3333, 0.5401], ["C", 0.5, 0.6667, 0.5401], ["C", 0.5, 0.1667, 0.5401], ["C", 0.6667, 0.5, 0.5401], ["C", 0.8333, 0.8333, 0.5401], ["C", 0.6667, 1.0, 0.5401], ["C", 0.8333, 0.3333, 0.5401], ["C", 0.0, 0.6667, 0.5401], ["C", 0.0, 0.1667, 0.5401], ["Si", 0.1667, 0.5, 0.4979], ["Si", 0.3333, 0.8333, 0.4979], ["Si", 0.1667, 1.0, 0.4979], ["Si", 0.3333, 0.3333, 0.4979], ["Si", 0.5, 0.6667, 0.4979], ["Si", 0.5, 0.1667, 0.4979], ["Si", 0.6667, 0.5, 0.4979], ["Si", 0.8333, 0.8333, 0.4979], ["Si", 0.6667, 1.0, 0.4979], ["Si", 0.8333, 0.3333, 0.4979], ["Si", 0.0, 0.6667, 0.4979], ["Si", 0.0, 0.1667, 0.4979], ["C", 0.1667, 0.6667, 0.4839], ["C", 0.3333, 0.0, 0.4839], ["C", 0.1667, 0.1667, 0.4839], ["C", 0.3333, 0.5, 0.4839], ["C", 0.5, 0.8333, 0.4839], ["C", 0.5, 0.3333, 0.4839], ["C", 0.6667, 0.6667, 0.4839], ["C", 0.8333, 0.0, 0.4839], ["C", 0.6667, 0.1667, 0.4839], ["C", 0.8333, 0.5, 0.4839], ["C", 0.0, 0.8333, 0.4839], ["C", 0.0, 0.3333, 0.4839], ["Si", 0.1667, 0.6667, 0.4418], ["Si", 0.3333, 0.0, 0.4418], ["Si", 0.1667, 0.1667, 0.4418], ["Si", 0.3333, 0.5, 0.4418], ["Si", 0.5, 0.8333, 0.4418], ["Si", 0.5, 0.3333, 0.4418], ["Si", 0.6667, 0.6667, 0.4418], ["Si", 0.8333, 0.0, 0.4418], ["Si", 0.6667, 0.1667, 0.4418], ["Si", 0.8333, 0.5, 0.4418], ["Si", 0.0, 0.8333, 0.4418], ["Si", 0.0, 0.3333, 0.4418], ["C", 1.0, 0.5, 0.428], ["C", 0.1667, 0.8333, 0.428], ["C", 0.0, 0.0, 0.428], ["C", 0.1667, 0.3333, 0.428], ["C", 0.3333, 0.6667, 0.428], ["C", 0.3333, 0.1667, 0.428], ["C", 0.5, 0.5, 0.428], ["C", 0.6667, 0.8333, 0.428], ["C", 0.5, 1.0, 0.428], ["C", 0.6667, 0.3333, 0.428], ["C", 0.8333, 0.6667, 0.428], ["C", 0.8333, 0.1667, 0.428], ["Si", 1.0, 0.5, 0.3858], ["Si", 0.1667, 0.8333, 0.3858], ["Si", 0.0, 0.0, 0.3858], ["Si", 0.1667, 0.3333, 0.3858], ["Si", 0.3333, 0.6667, 0.3858], ["Si", 0.3333, 0.1667, 0.3858], ["Si", 0.5, 0.5, 0.3858], ["Si", 0.6667, 0.8333, 0.3858], ["Si", 0.5, 1.0, 0.3858], ["Si", 0.6667, 0.3333, 0.3858], ["Si", 0.8333, 0.6667, 0.3858], ["Si", 0.8333, 0.1667, 0.3858], ["C", 0.1667, 0.6667, 0.3718], ["C", 0.3333, 0.0, 0.3718], ["C", 0.1667, 0.1667, 0.3718], ["C", 0.3333, 0.5, 0.3718], ["C", 0.5, 0.8333, 0.3718], ["C", 0.5, 0.3333, 0.3718], ["C", 0.6667, 0.6667, 0.3718], ["C", 0.8333, 0.0, 0.3718], ["C", 0.6667, 0.1667, 0.3718], ["C", 0.8333, 0.5, 0.3718], ["C", 0.0, 0.8333, 0.3718], ["C", 0.0, 0.3333, 0.3718], ["H", 0.1667, 0.6667, 0.348], ["H", 0.3333, 0.0, 0.348], ["H", 0.1667, 0.1667, 0.348], ["H", 0.3333, 0.5, 0.348], ["H", 0.5, 0.8333, 0.348], ["H", 0.5, 0.3333, 0.348], ["H", 0.6667, 0.6667, 0.348], ["H", 0.8333, 0.0, 0.348], ["H", 0.6667, 0.1667, 0.348], ["H", 0.8333, 0.5, 0.348], ["H", 0.0, 0.8333, 0.348], ["H", 0.0, 0.3333, 0.348], ["Si", 0.0003, 0.5034, 0.9984], ["Si", 0.1668, 0.8411, 0.9985], ["Si", 0.9983, 0.0049, 0.9999], ["Si", 0.1641, 0.3387, 0.9983], ["Si", 0.3398, 0.6738, 0.9987], ["Si", 0.3381, 0.1721, 0.9996], ["Si", 0.5027, 0.5066, 0.9991], ["Si", 0.6713, 0.8483, 0.0034], ["Si", 0.5016, 0.0049, 0.9999], ["Si", 0.6687, 0.3365, 0.9993], ["Si", 0.8325, 0.6673, 0.9977], ["Si", 0.8379, 0.1755, 0.0001], ["C", 0.169, 0.6724, 0.0115], ["C", 0.3345, 0.0044, 0.0138], ["C", 0.1685, 0.1707, 0.0124], ["C", 0.3342, 0.5034, 0.0129], ["C", 0.5004, 0.8393, 0.0151], ["C", 0.5031, 0.3391, 0.013], ["C", 0.6694, 0.6742, 0.0132], ["C", 0.8392, 0.0107, 0.0153], ["C", 0.6689, 0.1711, 0.0136], ["C", 0.8339, 0.5035, 0.0132], ["C", 0.9975, 0.836, 0.0127], ["C", 0.0011, 0.3397, 0.0144], ["Si", 0.1671, 0.6675, 0.0549], ["Si", 0.3333, 0.0004, 0.0558], ["Si", 0.167, 0.1673, 0.0554], ["Si", 0.3332, 0.5004, 0.0553], ["Si", 0.4993, 0.834, 0.0565], ["Si", 0.5005, 0.3343, 0.0556], ["Si", 0.6673, 0.6675, 0.0557], ["Si", 0.835, 0.0023, 0.0568], ["Si", 0.6673, 0.1677, 0.0558], ["Si", 0.8335, 0.5005, 0.0555], ["Si", 0.9992, 0.8334, 0.0554], ["Si", 0.0001, 0.3346, 0.0559], ["C", 0.1667, 0.5, 0.0699], ["C", 0.3333, 0.8333, 0.0699], ["C", 0.1667, 1.0, 0.0699], ["C", 0.3333, 0.3333, 0.0699], ["C", 0.5, 0.6667, 0.0699], ["C", 0.5, 0.1667, 0.0699], ["C", 0.6667, 0.5, 0.0699], ["C", 0.8333, 0.8333, 0.0699], ["C", 0.6667, 1.0, 0.0699], ["C", 0.8333, 0.3333, 0.0699], ["C", 0.0, 0.6667, 0.0699], ["C", 0.0, 0.1667, 0.0699], ["Si", 0.1667, 0.5, 0.1121], ["Si", 0.3333, 0.8333, 0.1121], ["Si", 0.1667, 1.0, 0.1121], ["Si", 0.3333, 0.3333, 0.1121], ["Si", 0.5, 0.6667, 0.1121], ["Si", 0.5, 0.1667, 0.1121], ["Si", 0.6667, 0.5, 0.1121], ["Si", 0.8333, 0.8333, 0.1121], ["Si", 0.6667, 1.0, 0.1121], ["Si", 0.8333, 0.3333, 0.1121], ["Si", 0.0, 0.6667, 0.1121], ["Si", 0.0, 0.1667, 0.1121], ["C", 0.1667, 0.6667, 0.1261], ["C", 0.3333, 0.0, 0.1261], ["C", 0.1667, 0.1667, 0.1261], ["C", 0.3333, 0.5, 0.1261], ["C", 0.5, 0.8333, 0.1261], ["C", 0.5, 0.3333, 0.1261], ["C", 0.6667, 0.6667, 0.1261], ["C", 0.8333, 0.0, 0.1261], ["C", 0.6667, 0.1667, 0.1261], ["C", 0.8333, 0.5, 0.1261], ["C", 0.0, 0.8333, 0.1261], ["C", 0.0, 0.3333, 0.1261], ["Si", 0.1667, 0.6667, 0.1681], ["Si", 0.3333, 0.0, 0.1681], ["Si", 0.1667, 0.1667, 0.1681], ["Si", 0.3333, 0.5, 0.1681], ["Si", 0.5, 0.8333, 0.1681], ["Si", 0.5, 0.3333, 0.1681], ["Si", 0.6667, 0.6667, 0.1681], ["Si", 0.8333, 0.0, 0.1681], ["Si", 0.6667, 0.1667, 0.1681], ["Si", 0.8333, 0.5, 0.1681], ["Si", 0.0, 0.8333, 0.1681], ["Si", 0.0, 0.3333, 0.1681], ["C", 1.0, 0.5, 0.182], ["C", 0.1667, 0.8333, 0.182], ["C", 0.0, 0.0, 0.182], ["C", 0.1667, 0.3333, 0.182], ["C", 0.3333, 0.6667, 0.182], ["C", 0.3333, 0.1667, 0.182], ["C", 0.5, 0.5, 0.182], ["C", 0.6667, 0.8333, 0.182], ["C", 0.5, 1.0, 0.182], ["C", 0.6667, 0.3333, 0.182], ["C", 0.8333, 0.6667, 0.182], ["C", 0.8333, 0.1667, 0.182], ["Si", 1.0, 0.5, 0.2242], ["Si", 0.1667, 0.8333, 0.2242], ["Si", 0.0, 0.0, 0.2242], ["Si", 0.1667, 0.3333, 0.2242], ["Si", 0.3333, 0.6667, 0.2242], ["Si", 0.3333, 0.1667, 0.2242], ["Si", 0.5, 0.5, 0.2242], ["Si", 0.6667, 0.8333, 0.2242], ["Si", 0.5, 1.0, 0.2242], ["Si", 0.6667, 0.3333, 0.2242], ["Si", 0.8333, 0.6667, 0.2242], ["Si", 0.8333, 0.1667, 0.2242], ["C", 0.1667, 0.6667, 0.2382], ["C", 0.3333, 0.0, 0.2382], ["C", 0.1667, 0.1667, 0.2382], ["C", 0.3333, 0.5, 0.2382], ["C", 0.5, 0.8333, 0.2382], ["C", 0.5, 0.3333, 0.2382], ["C", 0.6667, 0.6667, 0.2382], ["C", 0.8333, 0.0, 0.2382], ["C", 0.6667, 0.1667, 0.2382], ["C", 0.8333, 0.5, 0.2382], ["C", 0.0, 0.8333, 0.2382], ["C", 0.0, 0.3333, 0.2382], ["H", 0.1667, 0.6667, 0.262], ["H", 0.3333, 0.0, 0.262], ["H", 0.1667, 0.1667, 0.262], ["H", 0.3333, 0.5, 0.262], ["H", 0.5, 0.8333, 0.262], ["H", 0.5, 0.3333, 0.262], ["H", 0.6667, 0.6667, 0.262], ["H", 0.8333, 0.0, 0.262], ["H", 0.6667, 0.1667, 0.262], ["H", 0.8333, 0.5, 0.262], ["H", 0.0, 0.8333, 0.262], ["H", 0.0, 0.3333, 0.262], ["O", 0.217, 0.1874, 0.9026], ["O", 0.0186, 0.7578, 0.7725], ["O", 0.0707, 0.1935, 0.8013], ["Hf", 0.6882, 0.163, 0.6761], ["Al", 0.3569, 0.9829, 0.7228], ["Hf", 0.1666, 0.0226, 0.938], ["O", 0.9414, 0.9194, 0.695], ["O", 0.5612, 0.1061, 0.8094], ["Al", 0.3301, 0.7789, 0.8428], ["O", 0.0318, 0.5269, 0.6463], ["O", 0.8649, 0.2469, 0.7981], ["O", 0.4415, 0.6229, 0.8086], ["Al", 0.3127, 0.6532, 0.7192], ["Al", 0.2909, 0.5257, 0.8913], ["O", 0.1379, 0.9603, 0.8203], ["O", 0.3744, 0.6895, 0.9629], ["O", 0.412, 0.8507, 0.719], ["Hf", 0.1956, 0.2396, 0.7382], ["O", 0.6999, 0.1123, 0.7535], ["O", 0.346, 0.169, 0.9625], ["O", 0.5665, 0.3555, 0.911], ["O", 0.3326, 0.4129, 0.8651], ["O", 0.4999, 0.4973, 0.6477], ["O", 0.6817, 0.8835, 0.9675], ["Al", 0.1823, 0.8815, 0.7904], ["O", 0.3498, 0.5542, 0.6914], ["O", 0.728, 0.2657, 0.8551], ["Al", 0.023, 0.0349, 0.8213], ["Al", 0.5022, 0.6511, 0.6667], ["Al", 0.0171, 0.3078, 0.8207], ["O", 0.6368, 0.314, 0.6491], ["O", 0.984, 0.0017, 0.6452], ["O", 0.6381, 0.7351, 0.6976], ["Hf", 0.5448, 0.7, 0.9421], ["O", 0.1414, 0.3372, 0.9629], ["O", 0.8493, 0.1763, 0.9628], ["Al", 0.4606, 0.3523, 0.8787], ["Hf", 0.9551, 0.8327, 0.7343], ["Al", 0.4579, 0.9499, 0.7889], ["O", 0.8654, 0.5677, 0.8319], ["O", 0.328, 0.0305, 0.9118], ["O", 0.9866, 0.0099, 0.9618], ["Al", 0.3147, 0.5411, 0.7756], ["Hf", 0.5308, 0.0736, 0.8564], ["Al", 0.0083, 0.3544, 0.9404], ["O", 0.8701, 0.3789, 0.9134], ["O", 0.4856, 0.1384, 0.7002], ["O", 0.54, 0.4414, 0.7101], ["O", 0.9861, 0.4873, 0.962], ["O", 0.0378, 0.9037, 0.9015], ["O", 0.0245, 0.2641, 0.7389], ["O", 0.842, 0.3366, 0.6984], ["O", 0.8468, 0.4333, 0.7607], ["Hf", 0.6171, 0.8984, 0.7357], ["Hf", 0.977, 0.4791, 0.7259], ["O", 0.4159, 0.1858, 0.86], ["O", 0.5699, 0.8761, 0.782], ["Al", 0.8479, 0.8154, 0.8952], ["O", 0.6594, 0.815, 0.6462], ["O", 0.8078, 0.9177, 0.7451], ["O", 0.9805, 0.2813, 0.8593], ["O", 0.3108, 0.9096, 0.8612], ["Hf", 0.7782, 0.4932, 0.9292], ["Hf", 0.5158, 0.1523, 0.9326], ["O", 0.8058, 0.6303, 0.8938], ["Al", 0.0771, 0.2233, 0.8871], ["Hf", 0.471, 0.3049, 0.6787], ["Hf", 0.6461, 0.8063, 0.8185], ["Al", 0.7824, 0.8985, 0.6775], ["O", 0.316, 0.1568, 0.6459], ["O", 0.6245, 0.1082, 0.8985], ["O", 0.7528, 0.6527, 0.7485], ["O", 0.7171, 0.0067, 0.6953], ["O", 0.3543, 0.6662, 0.6445], ["Hf", 0.8136, 0.5824, 0.7855], ["Hf", 0.9002, 0.1085, 0.7694], ["O", 0.9098, 0.1464, 0.9097], ["O", 0.3411, 0.9812, 0.7636], ["O", 0.8274, 0.1764, 0.6451], ["O", 0.5071, 0.0178, 0.9637], ["O", 0.1483, 0.6022, 0.6943], ["Al", 0.8323, 0.0176, 0.9425], ["O", 0.9489, 0.6496, 0.7085], ["O", 0.1591, 0.865, 0.9628], ["O", 0.1773, 0.4618, 0.8086], ["O", 0.1966, 0.5678, 0.7498], ["O", 0.8459, 0.9586, 0.8056], ["O", 0.7496, 0.8542, 0.9199], ["O", 0.5265, 0.8787, 0.844], ["O", 0.0781, 0.0402, 0.7548], ["Al", 0.3153, 0.5094, 0.8347], ["O", 0.5177, 0.5249, 0.9627], ["O", 0.0629, 0.0908, 0.8581], ["O", 0.8605, 0.6603, 0.6483], ["O", 0.1462, 0.836, 0.6497], ["O", 0.8239, 0.6456, 0.9611], ["Al", 0.5909, 0.6027, 0.7278], ["O", 0.525, 0.0155, 0.647], ["Hf", 0.2084, 0.0262, 0.8716], ["Al", 0.7164, 0.2491, 0.7815], ["Al", 0.7615, 0.6355, 0.8515], ["O", 0.2918, 0.8109, 0.8059], ["O", 0.2678, 0.6121, 0.8592], ["Al", 0.7057, 0.3919, 0.836], ["O", 0.6632, 0.3699, 0.798], ["O", 0.1684, 0.3619, 0.6464], ["O", 0.6635, 0.329, 0.962], ["O", 0.1347, 0.3996, 0.9079], ["O", 0.6049, 0.4609, 0.854], ["O", 0.3315, 0.3935, 0.7628], ["O", 0.4604, 0.6393, 0.9035], ["Al", 0.1979, 0.5208, 0.6649], ["Al", 0.0051, 0.6572, 0.6696], ["O", 0.257, 0.2089, 0.697], ["Hf", 0.1419, 0.0133, 0.6738], ["Al", 0.826, 0.2409, 0.8866], ["O", 0.4752, 0.6648, 0.744], ["O", 0.1782, 0.926, 0.711], ["O", 0.7111, 0.662, 0.8107], ["O", 0.7754, 0.8055, 0.8585]]}, "structure_after_r2scan": {"lattice_angstrom": [[9.228, 5.328, 0.0], [-9.228, 5.328, 0.0], [0.0, 0.0, 44.925]], "sites_fractional": [["Si", 0.0016, 0.5001, 0.6103], ["Si", 0.1622, 0.8319, 0.6109], ["Si", 0.9925, 0.9969, 0.6094], ["Si", 0.1646, 0.3354, 0.6111], ["Si", 0.337, 0.667, 0.6086], ["Si", 0.3275, 0.1612, 0.6093], ["Si", 0.4981, 0.4951, 0.6101], ["Si", 0.6647, 0.8293, 0.609], ["Si", 0.5021, 0.9991, 0.6113], ["Si", 0.6611, 0.3263, 0.6118], ["Si", 0.8326, 0.6629, 0.6108], ["Si", 0.8308, 0.1663, 0.6094], ["C", 0.1676, 0.6678, 0.5966], ["C", 0.3313, 0.996, 0.5971], ["C", 0.1623, 0.1656, 0.5969], ["C", 0.3334, 0.498, 0.5956], ["C", 0.5008, 0.8332, 0.5958], ["C", 0.4968, 0.3288, 0.5968], ["C", 0.6657, 0.6625, 0.5964], ["C", 0.829, 0.9979, 0.5957], ["C", 0.6645, 0.1658, 0.5958], ["C", 0.8306, 0.4949, 0.5975], ["C", 0.9975, 0.8318, 0.596], ["C", 0.9988, 0.3333, 0.5962], ["Si", 0.1669, 0.6673, 0.5541], ["Si", 0.3328, 0.9987, 0.5544], ["Si", 0.1657, 0.1668, 0.5543], ["Si", 0.3334, 0.4993, 0.5539], ["Si", 0.5004, 0.8337, 0.5539], ["Si", 0.4996, 0.3325, 0.5542], ["Si", 0.6665, 0.6657, 0.5541], ["Si", 0.8323, 0.9994, 0.5538], ["Si", 0.6662, 0.1669, 0.5541], ["Si", 0.8325, 0.4982, 0.5546], ["Si", 0.9997, 0.833, 0.5541], ["Si", 0.9997, 0.3336, 0.5542], ["C", 0.1667, 0.5, 0.5401], ["C", 0.3333, 0.8333, 0.5401], ["C", 0.1667, 1.0, 0.5401], ["C", 0.3333, 0.3333, 0.5401], ["C", 0.5, 0.6667, 0.5401], ["C", 0.5, 0.1667, 0.5401], ["C", 0.6667, 0.5, 0.5401], ["C", 0.8333, 0.8333, 0.5401], ["C", 0.6667, 1.0, 0.5401], ["C", 0.8333, 0.3333, 0.5401], ["C", 0.0, 0.6667, 0.5401], ["C", 0.0, 0.1667, 0.5401], ["Si", 0.1667, 0.5, 0.4979], ["Si", 0.3333, 0.8333, 0.4979], ["Si", 0.1667, 1.0, 0.4979], ["Si", 0.3333, 0.3333, 0.4979], ["Si", 0.5, 0.6667, 0.4979], ["Si", 0.5, 0.1667, 0.4979], ["Si", 0.6667, 0.5, 0.4979], ["Si", 0.8333, 0.8333, 0.4979], ["Si", 0.6667, 1.0, 0.4979], ["Si", 0.8333, 0.3333, 0.4979], ["Si", 0.0, 0.6667, 0.4979], ["Si", 0.0, 0.1667, 0.4979], ["C", 0.1667, 0.6667, 0.4839], ["C", 0.3333, 0.0, 0.4839], ["C", 0.1667, 0.1667, 0.4839], ["C", 0.3333, 0.5, 0.4839], ["C", 0.5, 0.8333, 0.4839], ["C", 0.5, 0.3333, 0.4839], ["C", 0.6667, 0.6667, 0.4839], ["C", 0.8333, 0.0, 0.4839], ["C", 0.6667, 0.1667, 0.4839], ["C", 0.8333, 0.5, 0.4839], ["C", 0.0, 0.8333, 0.4839], ["C", 0.0, 0.3333, 0.4839], ["Si", 0.1667, 0.6667, 0.4418], ["Si", 0.3333, 0.0, 0.4418], ["Si", 0.1667, 0.1667, 0.4418], ["Si", 0.3333, 0.5, 0.4418], ["Si", 0.5, 0.8333, 0.4418], ["Si", 0.5, 0.3333, 0.4418], ["Si", 0.6667, 0.6667, 0.4418], ["Si", 0.8333, 0.0, 0.4418], ["Si", 0.6667, 0.1667, 0.4418], ["Si", 0.8333, 0.5, 0.4418], ["Si", 0.0, 0.8333, 0.4418], ["Si", 0.0, 0.3333, 0.4418], ["C", 1.0, 0.5, 0.428], ["C", 0.1667, 0.8333, 0.428], ["C", 0.0, 0.0, 0.428], ["C", 0.1667, 0.3333, 0.428], ["C", 0.3333, 0.6667, 0.428], ["C", 0.3333, 0.1667, 0.428], ["C", 0.5, 0.5, 0.428], ["C", 0.6667, 0.8333, 0.428], ["C", 0.5, 1.0, 0.428], ["C", 0.6667, 0.3333, 0.428], ["C", 0.8333, 0.6667, 0.428], ["C", 0.8333, 0.1667, 0.428], ["Si", 1.0, 0.5, 0.3858], ["Si", 0.1667, 0.8333, 0.3858], ["Si", 0.0, 0.0, 0.3858], ["Si", 0.1667, 0.3333, 0.3858], ["Si", 0.3333, 0.6667, 0.3858], ["Si", 0.3333, 0.1667, 0.3858], ["Si", 0.5, 0.5, 0.3858], ["Si", 0.6667, 0.8333, 0.3858], ["Si", 0.5, 1.0, 0.3858], ["Si", 0.6667, 0.3333, 0.3858], ["Si", 0.8333, 0.6667, 0.3858], ["Si", 0.8333, 0.1667, 0.3858], ["C", 0.1667, 0.6667, 0.3718], ["C", 0.3333, 0.0, 0.3718], ["C", 0.1667, 0.1667, 0.3718], ["C", 0.3333, 0.5, 0.3718], ["C", 0.5, 0.8333, 0.3718], ["C", 0.5, 0.3333, 0.3718], ["C", 0.6667, 0.6667, 0.3718], ["C", 0.8333, 0.0, 0.3718], ["C", 0.6667, 0.1667, 0.3718], ["C", 0.8333, 0.5, 0.3718], ["C", 0.0, 0.8333, 0.3718], ["C", 0.0, 0.3333, 0.3718], ["H", 0.1667, 0.6667, 0.348], ["H", 0.3333, 0.0, 0.348], ["H", 0.1667, 0.1667, 0.348], ["H", 0.3333, 0.5, 0.348], ["H", 0.5, 0.8333, 0.348], ["H", 0.5, 0.3333, 0.348], ["H", 0.6667, 0.6667, 0.348], ["H", 0.8333, 0.0, 0.348], ["H", 0.6667, 0.1667, 0.348], ["H", 0.8333, 0.5, 0.348], ["H", 0.0, 0.8333, 0.348], ["H", 0.0, 0.3333, 0.348], ["Si", 0.9989, 0.4992, 0.9986], ["Si", 0.1669, 0.8358, 0.9993], ["Si", 0.9985, 0.0007, 0.0004], ["Si", 0.1648, 0.3362, 0.999], ["Si", 0.3399, 0.6697, 0.9991], ["Si", 0.3371, 0.1675, 0.9997], ["Si", 0.5018, 0.5019, 0.9997], ["Si", 0.6704, 0.8436, 0.0033], ["Si", 0.5014, 0.0009, 0.0005], ["Si", 0.6679, 0.3318, 0.9998], ["Si", 0.8324, 0.663, 0.998], ["Si", 0.8379, 0.1704, 1.0], ["C", 0.1683, 0.6676, 0.0117], ["C", 0.3343, 0.0007, 0.0141], ["C", 0.1684, 0.1679, 0.0125], ["C", 0.3342, 0.5001, 0.0134], ["C", 0.5003, 0.8358, 0.0152], ["C", 0.5023, 0.3349, 0.0132], ["C", 0.6692, 0.6707, 0.0133], ["C", 0.8385, 0.0061, 0.0153], ["C", 0.6694, 0.1674, 0.0137], ["C", 0.8334, 0.4995, 0.0134], ["C", 0.9976, 0.8323, 0.013], ["C", 0.0003, 0.3361, 0.0144], ["Si", 0.167, 0.6665, 0.055], ["Si", 0.3333, 0.9999, 0.0559], ["Si", 0.167, 0.1668, 0.0554], ["Si", 0.3332, 0.4998, 0.0555], ["Si", 0.4992, 0.8335, 0.0565], ["Si", 0.5002, 0.3334, 0.0557], ["Si", 0.6674, 0.6672, 0.0557], ["Si", 0.8347, 0.0016, 0.0567], ["Si", 0.6676, 0.167, 0.0559], ["Si", 0.8334, 0.4997, 0.0556], ["Si", 0.999, 0.8327, 0.0555], ["Si", 0.9997, 0.3339, 0.0559], ["C", 0.1667, 0.5, 0.0699], ["C", 0.3333, 0.8333, 0.0699], ["C", 0.1667, 1.0, 0.0699], ["C", 0.3333, 0.3333, 0.0699], ["C", 0.5, 0.6667, 0.0699], ["C", 0.5, 0.1667, 0.0699], ["C", 0.6667, 0.5, 0.0699], ["C", 0.8333, 0.8333, 0.0699], ["C", 0.6667, 1.0, 0.0699], ["C", 0.8333, 0.3333, 0.0699], ["C", 0.0, 0.6667, 0.0699], ["C", 0.0, 0.1667, 0.0699], ["Si", 0.1667, 0.5, 0.1121], ["Si", 0.3333, 0.8333, 0.1121], ["Si", 0.1667, 1.0, 0.1121], ["Si", 0.3333, 0.3333, 0.1121], ["Si", 0.5, 0.6667, 0.1121], ["Si", 0.5, 0.1667, 0.1121], ["Si", 0.6667, 0.5, 0.1121], ["Si", 0.8333, 0.8333, 0.1121], ["Si", 0.6667, 1.0, 0.1121], ["Si", 0.8333, 0.3333, 0.1121], ["Si", 0.0, 0.6667, 0.1121], ["Si", 0.0, 0.1667, 0.1121], ["C", 0.1667, 0.6667, 0.1261], ["C", 0.3333, 0.0, 0.1261], ["C", 0.1667, 0.1667, 0.1261], ["C", 0.3333, 0.5, 0.1261], ["C", 0.5, 0.8333, 0.1261], ["C", 0.5, 0.3333, 0.1261], ["C", 0.6667, 0.6667, 0.1261], ["C", 0.8333, 0.0, 0.1261], ["C", 0.6667, 0.1667, 0.1261], ["C", 0.8333, 0.5, 0.1261], ["C", 0.0, 0.8333, 0.1261], ["C", 0.0, 0.3333, 0.1261], ["Si", 0.1667, 0.6667, 0.1681], ["Si", 0.3333, 0.0, 0.1681], ["Si", 0.1667, 0.1667, 0.1681], ["Si", 0.3333, 0.5, 0.1681], ["Si", 0.5, 0.8333, 0.1681], ["Si", 0.5, 0.3333, 0.1681], ["Si", 0.6667, 0.6667, 0.1681], ["Si", 0.8333, 0.0, 0.1681], ["Si", 0.6667, 0.1667, 0.1681], ["Si", 0.8333, 0.5, 0.1681], ["Si", 0.0, 0.8333, 0.1681], ["Si", 0.0, 0.3333, 0.1681], ["C", 1.0, 0.5, 0.182], ["C", 0.1667, 0.8333, 0.182], ["C", 0.0, 0.0, 0.182], ["C", 0.1667, 0.3333, 0.182], ["C", 0.3333, 0.6667, 0.182], ["C", 0.3333, 0.1667, 0.182], ["C", 0.5, 0.5, 0.182], ["C", 0.6667, 0.8333, 0.182], ["C", 0.5, 1.0, 0.182], ["C", 0.6667, 0.3333, 0.182], ["C", 0.8333, 0.6667, 0.182], ["C", 0.8333, 0.1667, 0.182], ["Si", 1.0, 0.5, 0.2242], ["Si", 0.1667, 0.8333, 0.2242], ["Si", 0.0, 0.0, 0.2242], ["Si", 0.1667, 0.3333, 0.2242], ["Si", 0.3333, 0.6667, 0.2242], ["Si", 0.3333, 0.1667, 0.2242], ["Si", 0.5, 0.5, 0.2242], ["Si", 0.6667, 0.8333, 0.2242], ["Si", 0.5, 1.0, 0.2242], ["Si", 0.6667, 0.3333, 0.2242], ["Si", 0.8333, 0.6667, 0.2242], ["Si", 0.8333, 0.1667, 0.2242], ["C", 0.1667, 0.6667, 0.2382], ["C", 0.3333, 0.0, 0.2382], ["C", 0.1667, 0.1667, 0.2382], ["C", 0.3333, 0.5, 0.2382], ["C", 0.5, 0.8333, 0.2382], ["C", 0.5, 0.3333, 0.2382], ["C", 0.6667, 0.6667, 0.2382], ["C", 0.8333, 0.0, 0.2382], ["C", 0.6667, 0.1667, 0.2382], ["C", 0.8333, 0.5, 0.2382], ["C", 0.0, 0.8333, 0.2382], ["C", 0.0, 0.3333, 0.2382], ["H", 0.1667, 0.6667, 0.262], ["H", 0.3333, 0.0, 0.262], ["H", 0.1667, 0.1667, 0.262], ["H", 0.3333, 0.5, 0.262], ["H", 0.5, 0.8333, 0.262], ["H", 0.5, 0.3333, 0.262], ["H", 0.6667, 0.6667, 0.262], ["H", 0.8333, 0.0, 0.262], ["H", 0.6667, 0.1667, 0.262], ["H", 0.8333, 0.5, 0.262], ["H", 0.0, 0.8333, 0.262], ["H", 0.0, 0.3333, 0.262], ["O", 0.2077, 0.1637, 0.904], ["O", 0.0257, 0.7434, 0.7718], ["O", 0.0733, 0.1695, 0.802], ["Hf", 0.6832, 0.144, 0.676], ["Al", 0.3606, 0.9669, 0.7234], ["Hf", 0.164, 0.008, 0.9387], ["O", 0.9516, 0.9298, 0.6971], ["O", 0.5657, 0.0853, 0.81], ["Al", 0.333, 0.758, 0.8444], ["O", 0.0285, 0.527, 0.6473], ["O", 0.8704, 0.2242, 0.7985], ["O", 0.4502, 0.5968, 0.8096], ["Al", 0.316, 0.632, 0.7214], ["Al", 0.2921, 0.5024, 0.8923], ["O", 0.1408, 0.9359, 0.821], ["O", 0.3746, 0.6823, 0.9634], ["O", 0.4105, 0.83, 0.7202], ["Hf", 0.1998, 0.22, 0.7384], ["O", 0.7046, 0.091, 0.7541], ["O", 0.343, 0.1593, 0.9627], ["O", 0.5729, 0.3437, 0.9112], ["O", 0.3454, 0.3967, 0.8667], ["O", 0.5009, 0.4922, 0.6474], ["O", 0.68, 0.8767, 0.9673], ["Al", 0.1875, 0.8601, 0.7909], ["O", 0.3594, 0.5511, 0.6913], ["O", 0.7319, 0.2441, 0.8554], ["Al", 0.028, 0.012, 0.8219], ["Al", 0.5086, 0.6468, 0.6666], ["Al", 0.0222, 0.285, 0.8213], ["O", 0.6382, 0.3068, 0.6491], ["O", 0.9758, 0.9889, 0.6461], ["O", 0.65, 0.7247, 0.697], ["Hf", 0.5431, 0.6896, 0.9427], ["O", 0.1444, 0.3384, 0.9636], ["O", 0.8534, 0.1682, 0.9626], ["Al", 0.4765, 0.3394, 0.878], ["Hf", 0.958, 0.812, 0.7328], ["Al", 0.4617, 0.9273, 0.7898], ["O", 0.8771, 0.5488, 0.8314], ["O", 0.327, 0.0145, 0.9131], ["O", 0.9872, 0.0019, 0.9623], ["Al", 0.326, 0.516, 0.7771], ["Hf", 0.5329, 0.0529, 0.857], ["Al", 0.0086, 0.3455, 0.9411], ["O", 0.8716, 0.3589, 0.9142], ["O", 0.4868, 0.1244, 0.7009], ["O", 0.5437, 0.4274, 0.7098], ["O", 0.9803, 0.4802, 0.9618], ["O", 0.0384, 0.8811, 0.9022], ["O", 0.0268, 0.2481, 0.7389], ["O", 0.834, 0.3123, 0.6996], ["O", 0.8631, 0.416, 0.7609], ["Hf", 0.6207, 0.8798, 0.7356], ["Hf", 0.9856, 0.4152, 0.7282], ["O", 0.4194, 0.1665, 0.8614], ["O", 0.5737, 0.8543, 0.7828], ["Al", 0.8484, 0.793, 0.896], ["O", 0.6587, 0.8106, 0.6462], ["O", 0.805, 0.8915, 0.7463], ["O", 0.9821, 0.2594, 0.8597], ["O", 0.3143, 0.889, 0.863], ["Hf", 0.7887, 0.4821, 0.9309], ["Hf", 0.5149, 0.1418, 0.933], ["O", 0.8131, 0.6108, 0.8939], ["Al", 0.0718, 0.1987, 0.8877], ["Hf", 0.4736, 0.2927, 0.6783], ["Hf", 0.6502, 0.7829, 0.8192], ["Al", 0.7939, 0.8943, 0.6761], ["O", 0.3137, 0.1496, 0.6461], ["O", 0.6234, 0.091, 0.8991], ["O", 0.7585, 0.6296, 0.7481], ["O", 0.7166, 0.9915, 0.6953], ["O", 0.3512, 0.6616, 0.6452], ["Hf", 0.8244, 0.5638, 0.7844], ["Hf", 0.903, 0.0797, 0.7707], ["O", 0.9028, 0.1205, 0.9091], ["O", 0.3452, 0.9603, 0.7645], ["O", 0.8254, 0.166, 0.6453], ["O", 0.5072, 0.0112, 0.9643], ["O", 0.1401, 0.5599, 0.6994], ["Al", 0.8318, 0.0033, 0.9426], ["O", 0.9524, 0.6663, 0.7038], ["O", 0.1593, 0.8528, 0.9635], ["O", 0.1858, 0.4359, 0.8097], ["O", 0.2097, 0.5444, 0.7529], ["O", 0.8498, 0.9366, 0.8066], ["O", 0.7528, 0.8351, 0.9209], ["O", 0.5297, 0.8569, 0.8448], ["O", 0.0758, 0.0272, 0.7556], ["Al", 0.3224, 0.4875, 0.8359], ["O", 0.5157, 0.5162, 0.9633], ["O", 0.0654, 0.069, 0.8586], ["O", 0.8454, 0.6592, 0.6468], ["O", 0.1391, 0.8287, 0.649], ["O", 0.824, 0.6373, 0.9615], ["Al", 0.6023, 0.5908, 0.7268], ["O", 0.5184, 0.0061, 0.6469], ["Hf", 0.2106, 0.0057, 0.8729], ["Al", 0.7209, 0.2248, 0.7821], ["Al", 0.7734, 0.6173, 0.8509], ["O", 0.2959, 0.7907, 0.8073], ["O", 0.2713, 0.5891, 0.8598], ["Al", 0.7187, 0.3733, 0.8353], ["O", 0.6739, 0.3505, 0.7975], ["O", 0.1654, 0.3573, 0.6469], ["O", 0.6633, 0.321, 0.9626], ["O", 0.1322, 0.3776, 0.9082], ["O", 0.6178, 0.4418, 0.8531], ["O", 0.3367, 0.3662, 0.7638], ["O", 0.4588, 0.6251, 0.9044], ["Al", 0.2005, 0.5153, 0.6661], ["Al", 0.9843, 0.6513, 0.6666], ["O", 0.2609, 0.2001, 0.6972], ["Hf", 0.1423, 0.0033, 0.6743], ["Al", 0.8261, 0.2204, 0.8873], ["O", 0.4847, 0.646, 0.7442], ["O", 0.1865, 0.924, 0.7119], ["O", 0.7234, 0.6446, 0.8105], ["O", 0.7757, 0.7814, 0.8591]]}, "definitions": "The barrier for holes is the channel's valence edge less the insulator's, and that for electrons is the insulator's conduction edge less the channel's. By our own rule, the glass's valence edge passes over one filled level for every 20 anions, which in oxides usually puts it 0.2 to 0.7 eV under the highest, and with nitrogen can put it further. Its conduction edge passes over up to as many empty levels that are spread over fewer than ten atoms.", "run_times": ["r²SCAN and HSE06 on the channel's crystal (8 atoms): 8 s on 16 vCPUs (Intel Xeon).", "melt, quench and vibrations of the glass with PET-MAD, 6 runs (108 atoms): 1,012 to 2,528 s each on 4 vCPUs (AMD EPYC, Intel Xeon).", "r²SCAN relaxation of the glass in the DFT code, 6 runs (108 atoms): 90 to 277 s each on 16 vCPUs (AMD EPYC, Intel Xeon).", "levels of the glass in the DFT code, once with HSE06 and twice with dielectric-dependent PBE0, 6 runs (108 atoms): 257 to 540 s each on 16 vCPUs (AMD EPYC, Intel Xeon).", "melt and quench of the insulator on the channel with PET-MAD, 10 runs (288 atoms): 1,234 to 1,736 s each on 16 vCPUs (AMD EPYC).", "r²SCAN relaxation of the stack in the DFT code, 10 runs (384 atoms): 197 to 408 s each on 16 vCPUs (AMD EPYC, Intel Xeon)."]}